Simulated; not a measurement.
{"formula": "Sc3Ru2Cu", "space_group": "Cmmm", "property": "optical response and colour of a metal", "method": {"name": "r²SCAN", "program": "dft", "known_error": "In our tests on 21 metals, its reflectance near 633 nm missed the measured one by 4 percentage points in the median, but by 19 to 28 in copper, TiN and AuAl₂, and in an earlier test by 38 in VN."}, "notes": ["The spectrum is that of independent particles, without local fields or spin–orbit coupling. The free electrons' damping isn't calculated, but taken as 0.1 eV. The transitions between bands are smeared by 0.1 eV, and their lifetimes, which would smooth peaks and dips, are left out.", "A reflectance is a flat surface's at normal incidence, and the colour is that of its mirror reflection in daylight. They and ε are means over polarisations. The film is free-standing and has that mean ε, and the sunlight is AM1.5G. The sphere is far smaller than the wavelength, and a value for a range is a mean over photon energy. The dip is the lowest clear local minimum from 390 to 750 nm, and its place is only rough.", "The lowest plasmon is taken as the first energy at which ε₁ rises through zero with an ε₂ under 2, or under 5 if that zero is sharp. The strongest peak of energy loss can lie far higher. Over 8 eV ε₁ often grazes zero, so the plasmon can be many eV wide, and another zero could have counted. Its energy hasn't been tested against measurement."], "structure": {"cell": {"a": 4.526, "b": 13.454, "c": 3.244}, "sites": [["Sc", "2a", 0, 0, 0], ["Sc", "4i", 0, 0.3285, 0], ["Ru", "4j", 0, 0.1638, 0.5], ["Cu", "2c", 0.5, 0, 0.5]], "relaxed_in": "r²SCAN", "starting_structure": "a guess, made by putting other elements into another crystal's structure, and relaxing or resizing it with learned potentials"}, "values": {"unscreened_plasma_energy_of_free_electrons_eV": 4.37, "least_unscreened_plasma_energy_over_polarisations_eV": 4.03, "polarisation_of_plasmon_and_onset": "along c", "lowest_plasmon_eV": 12.04, "interband_onset_eV": null, "reflectance_percent": {"450 nm": 41, "550 nm": 45, "633 nm": 47, "650 nm": 47}, "permittivity_at_633_nm": {"ε1": 1.3, "ε2": 15}, "dip_in_reflectance": {"wavelength_nm": 440, "reflectance_percent": 41}, "interband_ε2": {"0.5 eV": 77, "0.75 eV": 60, "1 eV": 32, "1.25 eV": 20, "1.5 eV": 16, "2 eV": 15, "3 eV": 14, "5 eV": 11}, "colour_CIELAB": {"L*": 73, "a*": 1, "b*": 4, "C*": 4}, "sunlight_absorbed_by_an_opaque_piece_percent": 42, "daylight_through_a_10_nm_film_percent": 31, "width_of_hyperbolic_range_eV": 0.0, "absorption_of_a_small_sphere_in_water_um2_per_um3": {"400 to 700 nm": 16, "700 to 1350 nm": 6.7}, "mean_interband_ε2_from_800_to_2500_nm": 39}, "ground_state": {"method": "r²SCAN", "program": "dft", "energy_above_hull_meV_per_atom": 3, "magnetic_order": "none"}, "notes_on_the_results": {"notes": ["The free electrons' plasma energy is 4.37 eV (4.5 along a, 4.0 along b and 4.5 along c). The plasmon is given for light polarised along c, where the crystal conducts best. That polarisation's ε₁ first rises through zero at 1.47 eV, but with an ε₂ of 20 that is too damped to count as a plasmon. The lowest zero that is sharp, or has little loss, is the plasmon at 12.04 eV.", "Up to 8 eV, the mean ε₂ of the transitions between bands has a local peak of 16 at 3.9 eV. For light polarised along c, the ε₂ of the transitions between bands is already over 1 at 0.3 eV, the lowest energy that is looked at, so no onset is given. A clear window, in which it stays under 1 just above the plasmon, is looked for only where the plasmon lies under 5 eV.", "At 633 nm, by axis, ε is −0.18 + 11i along a, 0.02 + 15i along b and 4.1 + 17i along c. Depending on the polarisation, it reflects 44% along a, 49% along b and 48% along c, a contrast of 5 points.", "The absorption of a small sphere of it in water has no strong, clear peak between 0.5 and 5 eV, but rises to 47 μm² per μm³ by 5 eV. The sphere's plasmon needs ε₁ near −3.5 and a small ε₂.", "From 1.47 eV to 2.16 eV, ε₁ is negative for one polarisation and positive for another, and that is the widest of several such stretches. But to count as hyperbolic it has to be larger in size than ε₂ in both, and no such range is 0.05 eV wide. Within that stretch it comes nearest at 1.86 eV, where ε is −1.7 + 11i along a, −0.35 + 14i along b and 2.8 + 17i along c."]}, "run_times": {"this_property": ["r²SCAN single point with independent-particle optics (6 atoms, 660 k-points, 330-point k-mesh for the optics, 100 bands, k·p interpolation between the k-points): 85 s on 4 vCPUs (Intel Xeon)."]}}